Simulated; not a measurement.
{"formula": "RuGe", "space_group": "P2_13", "property": "self-trapping of a carrier as a small polaron", "of": {"carrier": "electron"}, "method": {"name": "r²SCAN supercell at one k-point, searched from several distortions in PBEsol, with the carrier's self-interaction avoided by taking its energy from an orbital of the distorted, neutral cell and its forces from a run with a twentieth of it, and corrected for the cell's size", "program": "VASP 6.6.1, with our DFT code for the permittivities, and pydefect 0.10.1 for the correction", "known_error": "In 34 cases in oxides and halides, of which only three were free holes, it agreed with measurement on whether a carrier traps itself."}, "notes": ["The remaining notes are on the crystal's structure and ground state.", "In an intermetallic compound, boride, carbide or silicide of a transition metal, the gap in r²SCAN can be too wide as well as too narrow."], "caution": "Some of these results are doubtful; see the notes after them.", "values": {"trapping_energy_eV": null}, "structure": {"cell": {"a": 4.854}, "sites": [["Ru", "4a", 0.3727, 0.3727, 0.3727], ["Ge", "4a", 0.6639, 0.6639, 0.6639]], "relaxed_in": "r²SCAN", "starting_structure": "a calculated one from the Materials Project"}, "ground_state": {"method": "r²SCAN", "program": "our DFT code", "energy_above_hull_meV_per_atom": 7, "magnetic_order": "none"}, "notes_on_the_results": {"notes": ["The supercell has 64 atoms, and its images lie 9.7 Å apart. In that cell, at one mean-value k-point, away from Γ, VASP relaxed two starting distortions with PBEsol. In r²SCAN, at that k-point, the undistorted cell's lowest empty orbital is 97% on Ru, counting only what lies within spheres about the atoms, which would miss much of it if it is s-like. The electron's level is the energy of the lowest empty orbital of the distorted, neutral cell.", "Self-trapping energy: not settled, since from one starting structure its level reached the other band edge, which a semilocal gap puts too near, and the method can't follow it there.", "The remaining notes are on the crystal's structure and ground state.", "Learned potentials relaxed some other structures of this formula and put them higher, and DFT didn't calculate them, so one may still be lower."]}, "run_times": {"this_property": ["Our DFT code, r²SCAN single point (8 atoms, 5×5×5 k-mesh): 4 s on 4 vCPUs (AMD EPYC 9R45).", "Our DFT code, r²SCAN DFPT permittivity and Born charges with their ground state (8 atoms, 5×5×5 k-mesh): 4.9 min on 4 vCPUs (AMD EPYC).", "Our DFT code, r²SCAN DFPT Γ-point phonons with their ground state (8 atoms, 5×5×5 k-mesh): 17 min on 4 vCPUs (AMD EPYC)."]}}